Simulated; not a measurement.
{"formula": "AlSiTe", "space_group": "R-3m", "property": "dielectric response", "method": {"name": "r²SCAN perturbation theory for the field, and r²SCAN+rVV10 finite displacements for the vibrations, at 0 K", "program": "dft", "known_error": "In our tests against measurements, in r²SCAN, electronic permittivities of main-group and closed-shell compounds were typically 4% too high (65 crystals), and static ones under 20 were 4% off (85, mostly measured at room temperature)."}, "notes": ["In our tests on crystals that have gaps under 1.5 eV and no Pb or Bi, the electronic permittivity was up to 40% off.", "The indices and the reflectance, at normal incidence, hold well below the gap and above the vibrations, and the polarisability is by Clausius and Mossotti's relation. A single permittivity is a mean over directions, and the single index and the reflectance follow from the mean electronic permittivity. The principal indices are listed lowest first, and the birefringence is their spread.", "Tensors have x along a and y in the plane of a and b, and a Born tensor is that of the atom at its site's listed position, with a row for each direction of the field.", "The listed frequencies are harmonic, at Γ and transverse, with each degenerate set given once. Stability away from Γ wasn't calculated.", "The values leave out spin–orbit coupling.", "The remaining notes are on the crystal's structure and ground state.", "Without spin–orbit coupling, a narrow gap in r²SCAN+rVV10 of a compound of Sb, Te, Hg or Tl can be too wide as well as too narrow."], "structure": {"cell": {"a": 3.993, "c": 35.346}, "sites": [["Al", "6c", 0, 0, 0.2458], ["Si", "6c", 0, 0, 0.177], ["Te", "6c", 0, 0, 0.3842]], "relaxed_in": "r²SCAN+rVV10", "starting_structure": "a calculated one, made by putting other elements into a structure from the Materials Project or the Crystallography Open Database and relaxing it with the learned potential PET-OMat"}, "values": {"static_permittivity": 9.37, "electronic_permittivity": 8.2, "ionic_permittivity": 1.16, "refractive_index": 2.86, "principal_refractive_indices": [2.598, 2.988, 2.988], "birefringence": 0.39, "reflectance_below_the_gap": 0.233, "electronic_polarisability_Å3_per_formula_unit": 13.7, "static_permittivity_tensor": [[10.5, 0, 0], [0, 10.5, 0], [0, 0, 7.04]], "electronic_permittivity_tensor": [[8.93, 0, 0], [0, 8.93, 0], [0, 0, 6.75]], "born_charges_e": [{"site": "Al", "mean": 1.83, "tensor": [[2.11, 0, 0], [0, 2.11, 0], [0, 0, 1.28]]}, {"site": "Si", "mean": -0.23, "tensor": [[-0.12, 0, 0], [0, -0.12, 0], [0, 0, -0.44]]}, {"site": "Te", "mean": -1.6, "tensor": [[-1.99, 0, 0], [0, -1.99, 0], [0, 0, -0.84]]}], "infrared_active_frequencies_cm-1": [87, 196, 273, 443], "permittivity_that_each_adds": [0.0, 0.03, 1.06, 0.07], "other_optical_frequencies_cm-1": [45, 85, 275, 324, 449, 487], "highest_polar_longitudinal_frequency_cm-1": 450}, "ground_state": {"method": "r²SCAN+rVV10", "program": "dft", "energy_above_hull_meV_per_atom": 0, "magnetic_order": "none"}, "notes_on_the_results": {"notes": ["Of the 1.16 that the ions add to the mean permittivity, 1.06 comes from the vibration at 273 cm⁻¹ (kinetic energy 84% Al and 16% Te). The polar vibrations' mean frequency, weighted by what each adds and taken over inverse squares, is 278 cm⁻¹.", "The lowest optical vibration's kinetic energy is 85% Te and 15% Al, and the highest one's 60% Si and 39% Al.", "The structure's symmetry forbids piezoelectricity."]}, "run_times": {"this_property": ["r²SCAN+rVV10 finite-difference Γ-point phonons with their ground state (6 atoms, 98 k-points): 16 s on 16 vCPUs (AMD EPYC).", "r²SCAN DFPT permittivity and Born charges with their ground state (6 atoms, 98 k-points, 392-point k-mesh for the density and further k-points of its own for the field's response): 31 s on 4 vCPUs (Intel Xeon 6975P-C).", "Together these used 6.3 vCPU-minutes."]}}